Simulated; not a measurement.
{"material": "Hg₀.₁₂₅Zn₀.₈₇₅Te/In₀.₉₃₇₅Ga₀.₀₆₂₅P₀.₆₂₅Sb₀.₃₇₅ on GaSb(110)", "family": "junctions between semiconductors of different families", "design": {"substrate": "GaSb", "face": "110", "first": "Hg0.125Zn0.875Te", "second": "In0.9375Ga0.0625P0.625Sb0.375"}, "junction": "Hg₀.₁₂₅Zn₀.₈₇₅Te/In₀.₉₃₇₅Ga₀.₀₆₂₅P₀.₆₂₅Sb₀.₃₇₅ on GaSb(110)", "substrate": "GaSb", "face": "110", "method": "VASP. Each layer is strained to the substrate's lattice and relaxed in r²SCAN+rVV10. Its band edges are HSE06's, plus the shift that spin–orbit coupling gives the valence edge in r²SCAN. A superlattice of the two, relaxed in r²SCAN, lines them up. An alloy's conduction edge is the centre of its lowest unfolded valley. Its valence edge comes from the centre of its cell's three top levels, split again by the standard three-band formula, with its parents' calculated splitting under this strain and the cell's own strength of spin–orbit coupling.", "check_against_measurements": {"summary": "Against 14 measured junctions between families, the barrier for holes missed by 0.38 eV on average and by up to 0.75. Ten have germanium or its tin alloy as one side, six of them from one laboratory, and all ten steps came out too large in size. Only two join a III–V to a II–VI, and both came out about 0.2 eV too small. The other two, with silicon and copper chloride, came out 0.6 eV too small, and silicon-rich layers were left out of these rules after that was seen. Ten were measured on (001), where the offset depends on the interface's make-up, and all were calculated on (110). Barriers for electrons missed by 0.34 on average, their changes were no better than predicting none, and the gaps weren't scored.", "properties": {"barrier for holes": {"bar": "missed, with values 0.38 eV off on average against a bar of 0.34, though its error in a change is 0.17 where predicting no change has 0.49", "least_change_taken_as_resolved": "0.65 eV"}}, "failed": {"barrier for electrons": "an error in a change of 0.34 eV, against a bar of 0.17 and 0.33 for predicting no change"}}, "limits": "The atoms are at rest and the interfaces abrupt. Each layer is taken as coherent and uniform, whether or not it could be grown so. This method's gaps are mostly too small, by up to about 0.3 eV in cubic III–V compounds, 0.5 in cubic II–VI ones and 0.9 in ZnO, so it can close a narrow gap that is really open. Real interfaces between families mix and dope each other, which is left out. Against the centre of the top levels in cells of 256 atoms, in r²SCAN without spin–orbit coupling, an alloy's valence edge was mostly within 0.04 eV, but up to 0.12 too low in alloys of very unlike anions, whose highest, partly localised level lay up to 0.18 above it. The small cell also mixes the valleys, so the conduction edge can lie 0.3 eV above the cell's lowest level, and is then uncertain by about 0.1.", "definition": "A barrier is the step in energy that a carrier meets in passing from the first layer into the second, as the mean of the superlattice's two interfaces. For electrons it is the second layer's conduction edge less the first's, and for holes the first layer's valence edge less the second's.", "barriers_eV": {"HSE06": {"electrons": -0.923, "holes": -0.281}, "HSE06 with spin–orbit coupling": {"electrons": -0.923, "holes": -0.143}}, "alignment_as_calculated": "of type I, with both carriers in the second layer, though its smaller barrier is near enough to zero for the method's error to change the type", "first_layer": {"material": "Hg0.125Zn0.875Te", "cell": "one special quasirandom structure of 32 atoms", "unstrained_a_by_Vegards_law_A": 6.143, "mean_strain_in_plane_percent": -0.55, "strain_along_growth_axis_percent": 0.35, "mean_tensile_stress_in_plane_GPa": -0.5, "mean_bond_lengths_A": {"Hg–Te": 2.785, "Zn–Te": 2.636}, "band_gap_eV": {"HSE06": 1.861, "HSE06 with spin–orbit coupling": 1.599}, "HSE06_valleys_above_conduction_edge_eV": {"Γ": [0.0], "L": [0.58, 0.56, 0.51, 0.48], "Δ": [0.96, 0.99, 0.9], "X": [0.97, 1.0, 0.91]}, "splitting_of_top_two_valence_bands_from_its_parents_under_this_strain_eV": 0.039, "small_cells_own_highest_level_above_the_valence_edge_eV": 0.002, "structure_before_relaxing": {"cell_A": [[8.639, 0.0, 0.0], [0.0, 12.218, 0.0], [0.0, 0.0, 8.716]], "symbols": ["Hg", "Te", "Zn", "Te", "Zn", "Te", "Hg", "Te", "Zn", "Te", "Zn", "Te", "Zn", "Te", "Zn", "Te", "Zn", "Te", "Zn", "Te", "Zn", "Te", "Zn", "Te", "Zn", "Te", "Zn", "Te", "Zn", "Te", "Zn", "Te"], "positions_A": [[0.0, 0.0, 1.09], [0.0, 1.527, 3.269], [2.16, 3.054, 3.269], [2.16, 4.582, 1.09], [0.0, 0.0, 5.448], [0.0, 1.527, 7.627], [2.16, 3.054, 7.627], [2.16, 4.582, 5.448], [0.0, 6.109, 1.09], [0.0, 7.636, 3.269], [2.16, 9.164, 3.269], [2.16, 10.691, 1.09], [0.0, 6.109, 5.448], [0.0, 7.636, 7.627], [2.16, 9.164, 7.627], [2.16, 10.691, 5.448], [4.32, 0.0, 1.09], [4.32, 1.527, 3.269], [6.48, 3.054, 3.269], [6.48, 4.582, 1.09], [4.32, 0.0, 5.448], [4.32, 1.527, 7.627], [6.48, 3.054, 7.627], [6.48, 4.582, 5.448], [4.32, 6.109, 1.09], [4.32, 7.636, 3.269], [6.48, 9.164, 3.269], [6.48, 10.691, 1.09], [4.32, 6.109, 5.448], [4.32, 7.636, 7.627], [6.48, 9.164, 7.627], [6.48, 10.691, 5.448]]}, "structure_after_relaxing": {"cell_A": [[8.639, 0.0, 0.0], [0.0, 12.218, 0.0], [0.0, 0.0, 8.718]], "symbols": ["Hg", "Te", "Zn", "Te", "Zn", "Te", "Hg", "Te", "Zn", "Te", "Zn", "Te", "Zn", "Te", "Zn", "Te", "Zn", "Te", "Zn", "Te", "Zn", "Te", "Zn", "Te", "Zn", "Te", "Zn", "Te", "Zn", "Te", "Zn", "Te"], "positions_A": [[-0.01, -0.015, 1.118], [0.002, 1.619, 3.377], [2.185, 3.079, 3.29], [2.16, 4.671, 1.198], [-0.018, -0.035, 5.422], [-0.104, 1.524, 7.52], [2.19, 3.091, 7.618], [2.167, 4.702, 5.347], [-0.025, 6.137, 1.103], [-0.011, 7.658, 3.267], [2.171, 9.146, 3.291], [2.263, 10.593, 1.089], [-0.027, 6.149, 5.434], [0.0, 7.629, 7.628], [2.17, 9.14, 7.605], [2.158, 10.685, 5.447], [4.338, -0.019, 1.114], [4.322, 1.522, 3.271], [6.457, 3.087, 3.285], [6.478, 4.577, 1.089], [4.334, -0.027, 5.426], [4.424, 1.425, 7.63], [6.452, 3.094, 7.611], [6.466, 4.608, 5.448], [4.344, 6.134, 1.105], [4.331, 7.635, 3.28], [6.47, 9.141, 3.288], [6.381, 10.564, 1.094], [4.343, 6.145, 5.436], [4.318, 7.606, 7.619], [6.469, 9.13, 7.603], [6.478, 10.655, 5.435]]}}, "second_layer": {"material": "In0.9375Ga0.0625P0.625Sb0.375", "cell": "one special quasirandom structure of 32 atoms", "unstrained_a_by_Vegards_law_A": 6.098, "mean_strain_in_plane_percent": 0.18, "strain_along_growth_axis_percent": -0.21, "mean_tensile_stress_in_plane_GPa": 0.3, "mean_bond_lengths_A": {"Ga–P": 2.432, "Ga–Sb": 2.665, "In–P": 2.582, "In–Sb": 2.779}, "band_gap_eV": {"HSE06": 0.657, "HSE06 with spin–orbit coupling": 0.534}, "HSE06_valleys_above_conduction_edge_eV": {"Γ": [0.0], "L": [0.77, 0.75, 0.81, 0.83], "X": [1.23, 1.24, 1.14], "Δ": [1.26, 1.26, 1.16]}, "splitting_of_top_two_valence_bands_from_its_parents_under_this_strain_eV": 0.013, "small_cells_own_highest_level_above_the_valence_edge_eV": 0.13, "structure_before_relaxing": {"cell_A": [[8.639, 0.0, 0.0], [0.0, 12.218, 0.0], [0.0, 0.0, 8.615]], "symbols": ["In", "P", "In", "P", "In", "P", "In", "Sb", "In", "P", "In", "Sb", "In", "P", "In", "Sb", "In", "Sb", "In", "P", "In", "Sb", "In", "P", "In", "P", "Ga", "P", "In", "P", "In", "Sb"], "positions_A": [[0.0, 0.0, 1.077], [0.0, 1.527, 3.23], [2.16, 3.054, 3.23], [2.16, 4.582, 1.077], [0.0, 0.0, 5.384], [0.0, 1.527, 7.538], [2.16, 3.054, 7.538], [2.16, 4.582, 5.384], [0.0, 6.109, 1.077], [0.0, 7.636, 3.23], [2.16, 9.164, 3.23], [2.16, 10.691, 1.077], [0.0, 6.109, 5.384], [0.0, 7.636, 7.538], [2.16, 9.164, 7.538], [2.16, 10.691, 5.384], [4.32, 0.0, 1.077], [4.32, 1.527, 3.23], [6.48, 3.054, 3.23], [6.48, 4.582, 1.077], [4.32, 0.0, 5.384], [4.32, 1.527, 7.538], [6.48, 3.054, 7.538], [6.48, 4.582, 5.384], [4.32, 6.109, 1.077], [4.32, 7.636, 3.23], [6.48, 9.164, 3.23], [6.48, 10.691, 1.077], [4.32, 6.109, 5.384], [4.32, 7.636, 7.538], [6.48, 9.164, 7.538], [6.48, 10.691, 5.384]]}, "structure_after_relaxing": {"cell_A": [[8.639, 0.0, 0.0], [0.0, 12.218, 0.0], [0.0, 0.0, 8.606]], "symbols": ["In", "P", "In", "P", "In", "P", "In", "Sb", "In", "P", "In", "Sb", "In", "P", "In", "Sb", "In", "Sb", "In", "P", "In", "Sb", "In", "P", "In", "P", "Ga", "P", "In", "P", "In", "Sb"], "positions_A": [[-0.163, 0.058, 1.099], [-0.07, 1.613, 3.179], [2.01, 3.1, 3.066], [2.116, 4.704, 1.085], [-0.047, 0.227, 5.371], [-0.074, 1.593, 7.587], [2.019, 3.097, 7.69], [2.138, 4.679, 5.365], [-0.03, 6.133, 1.089], [-0.141, 7.645, 3.174], [2.151, 8.901, 3.217], [2.115, 10.63, 1.068], [-0.147, 6.272, 5.352], [-0.045, 7.558, 7.567], [2.152, 8.882, 7.536], [2.074, 10.62, 5.384], [4.52, -0.223, 1.106], [4.35, 1.607, 3.167], [6.591, 3.248, 3.222], [6.518, 4.662, 1.075], [4.327, -0.037, 5.367], [4.366, 1.572, 7.601], [6.593, 3.241, 7.537], [6.533, 4.66, 5.379], [4.35, 6.078, 1.09], [4.474, 7.647, 3.174], [6.514, 9.033, 3.084], [6.566, 10.503, 1.182], [4.497, 6.212, 5.351], [4.377, 7.557, 7.566], [6.505, 9.046, 7.672], [6.535, 10.536, 5.284]]}}, "superlattice_before_relaxing": {"cell_A": [[8.639, 0.0, 0.0], [0.0, 12.218, 0.0], [0.0, 0.0, 34.647]], "symbols": ["Hg", "Te", "Zn", "Te", "Zn", "Te", "Hg", "Te", "Zn", "Te", "Zn", "Te", "Zn", "Te", "Zn", "Te", "Zn", "Te", "Zn", "Te", "Zn", "Te", "Zn", "Te", "Zn", "Te", "Zn", "Te", "Zn", "Te", "Zn", "Te", "Hg", "Te", "Zn", "Te", "Zn", "Te", "Hg", "Te", "Zn", "Te", "Zn", "Te", "Zn", "Te", "Zn", "Te", "Zn", "Te", "Zn", "Te", "Zn", "Te", "Zn", "Te", "Zn", "Te", "Zn", "Te", "Zn", "Te", "Zn", "Te", "In", "P", "In", "P", "In", "P", "In", "Sb", "In", "P", "In", "Sb", "In", "P", "In", "Sb", "In", "Sb", "In", "P", "In", "Sb", "In", "P", "In", "P", "Ga", "P", "In", "P", "In", "Sb", "In", "P", "In", "P", "In", "P", "In", "Sb", "In", "P", "In", "Sb", "In", "P", "In", "Sb", "In", "Sb", "In", "P", "In", "Sb", "In", "P", "In", "P", "Ga", "P", "In", "P", "In", "Sb"], "positions_A": [[8.63, 12.203, 1.118], [0.002, 1.619, 3.377], [2.185, 3.079, 3.29], [2.16, 4.671, 1.198], [8.621, 12.183, 5.422], [8.535, 1.524, 7.52], [2.19, 3.091, 7.618], [2.167, 4.702, 5.347], [8.614, 6.137, 1.103], [8.629, 7.658, 3.267], [2.171, 9.146, 3.291], [2.263, 10.593, 1.089], [8.613, 6.149, 5.434], [0.0, 7.629, 7.628], [2.17, 9.14, 7.605], [2.158, 10.685, 5.447], [4.338, 12.199, 1.114], [4.322, 1.522, 3.271], [6.457, 3.087, 3.285], [6.478, 4.577, 1.089], [4.334, 12.191, 5.426], [4.424, 1.425, 7.63], [6.452, 3.094, 7.611], [6.466, 4.608, 5.448], [4.344, 6.134, 1.105], [4.331, 7.635, 3.28], [6.47, 9.141, 3.288], [6.381, 10.564, 1.094], [4.343, 6.145, 5.436], [4.318, 7.606, 7.619], [6.469, 9.13, 7.603], [6.478, 10.655, 5.435], [8.63, 12.203, 9.836], [0.002, 1.619, 12.096], [2.185, 3.079, 12.008], [2.16, 4.671, 9.916], [8.621, 12.183, 14.14], [8.535, 1.524, 16.238], [2.19, 3.091, 16.336], [2.167, 4.702, 14.065], [8.614, 6.137, 9.821], [8.629, 7.658, 11.985], [2.171, 9.146, 12.009], [2.263, 10.593, 9.807], [8.613, 6.149, 14.152], [0.0, 7.629, 16.346], [2.17, 9.14, 16.323], [2.158, 10.685, 14.165], [4.338, 12.199, 9.832], [4.322, 1.522, 11.989], [6.457, 3.087, 12.003], [6.478, 4.577, 9.807], [4.334, 12.191, 14.144], [4.424, 1.425, 16.348], [6.452, 3.094, 16.329], [6.466, 4.608, 14.166], [4.344, 6.134, 9.823], [4.331, 7.635, 11.998], [6.47, 9.141, 12.006], [6.381, 10.564, 9.812], [4.343, 6.145, 14.154], [4.318, 7.606, 16.337], [6.469, 9.13, 16.321], [6.478, 10.655, 14.153], [8.476, 0.058, 18.536], [8.569, 1.613, 20.616], [2.01, 3.1, 20.502], [2.116, 4.704, 18.522], [8.592, 0.227, 22.807], [8.565, 1.593, 25.024], [2.019, 3.097, 25.126], [2.138, 4.679, 22.802], [8.609, 6.133, 18.525], [8.499, 7.645, 20.61], [2.151, 8.901, 20.653], [2.115, 10.63, 18.505], [8.492, 6.272, 22.788], [8.594, 7.558, 25.003], [2.152, 8.882, 24.972], [2.074, 10.62, 22.82], [4.52, 11.995, 18.542], [4.35, 1.607, 20.603], [6.591, 3.248, 20.658], [6.518, 4.662, 18.512], [4.327, 12.181, 22.803], [4.366, 1.572, 25.038], [6.593, 3.241, 24.973], [6.533, 4.66, 22.815], [4.35, 6.078, 18.526], [4.474, 7.647, 20.61], [6.514, 9.033, 20.52], [6.566, 10.503, 18.619], [4.497, 6.212, 22.788], [4.377, 7.557, 25.002], [6.505, 9.046, 25.108], [6.535, 10.536, 22.72], [8.476, 0.058, 27.141], [8.569, 1.613, 29.221], [2.01, 3.1, 29.108], [2.116, 4.704, 27.127], [8.592, 0.227, 31.413], [8.565, 1.593, 33.629], [2.019, 3.097, 33.731], [2.138, 4.679, 31.407], [8.609, 6.133, 27.13], [8.499, 7.645, 29.215], [2.151, 8.901, 29.259], [2.115, 10.63, 27.11], [8.492, 6.272, 31.394], [8.594, 7.558, 33.608], [2.152, 8.882, 33.578], [2.074, 10.62, 31.426], [4.52, 11.995, 27.148], [4.35, 1.607, 29.209], [6.591, 3.248, 29.264], [6.518, 4.662, 27.117], [4.327, 12.181, 31.408], [4.366, 1.572, 33.643], [6.593, 3.241, 33.578], [6.533, 4.66, 31.42], [4.35, 6.078, 27.131], [4.474, 7.647, 29.216], [6.514, 9.033, 29.126], [6.566, 10.503, 27.224], [4.497, 6.212, 31.393], [4.377, 7.557, 33.608], [6.505, 9.046, 33.713], [6.535, 10.536, 31.326]]}, "superlattice_after_relaxing": {"cell_A": [[8.639, 0.0, 0.0], [0.0, 12.218, 0.0], [0.0, 0.0, 34.647]], "symbols": ["Hg", "Te", "Zn", "Te", "Zn", "Te", "Hg", "Te", "Zn", "Te", "Zn", "Te", "Zn", "Te", "Zn", "Te", "Zn", "Te", "Zn", "Te", "Zn", "Te", "Zn", "Te", "Zn", "Te", "Zn", "Te", "Zn", "Te", "Zn", "Te", "Hg", "Te", "Zn", "Te", "Zn", "Te", "Hg", "Te", "Zn", "Te", "Zn", "Te", "Zn", "Te", "Zn", "Te", "Zn", "Te", "Zn", "Te", "Zn", "Te", "Zn", "Te", "Zn", "Te", "Zn", "Te", "Zn", "Te", "Zn", "Te", "In", "P", "In", "P", "In", "P", "In", "Sb", "In", "P", "In", "Sb", "In", "P", "In", "Sb", "In", "Sb", "In", "P", "In", "Sb", "In", "P", "In", "P", "Ga", "P", "In", "P", "In", "Sb", "In", "P", "In", "P", "In", "P", "In", "Sb", "In", "P", "In", "Sb", "In", "P", "In", "Sb", "In", "Sb", "In", "P", "In", "Sb", "In", "P", "In", "P", "Ga", "P", "In", "P", "In", "Sb"], "positions_A": [[8.628, 12.46, 0.754], [0.004, 1.58, 3.297], [2.158, 3.089, 3.3], [2.142, 4.668, 1.163], [8.616, 12.193, 5.397], [8.545, 1.529, 7.518], [2.199, 3.108, 7.637], [2.169, 4.713, 5.351], [8.622, 6.217, 0.996], [8.637, 7.641, 3.266], [2.158, 9.143, 3.378], [2.183, 10.66, 1.226], [8.611, 6.152, 5.44], [0.001, 7.63, 7.636], [2.171, 9.136, 7.619], [2.162, 10.701, 5.495], [4.323, 12.2, 1.247], [4.315, 1.547, 3.37], [6.481, 3.072, 3.322], [6.493, 4.654, 1.169], [4.343, 12.202, 5.493], [4.438, 1.446, 7.672], [6.471, 3.11, 7.644], [6.468, 4.614, 5.468], [4.333, 6.197, 0.912], [4.321, 7.633, 3.203], [6.482, 9.126, 3.332], [6.448, 10.665, 1.202], [4.347, 6.166, 5.393], [4.323, 7.604, 7.613], [6.472, 9.135, 7.651], [6.477, 10.651, 5.475], [8.636, 12.229, 9.866], [0.013, 1.629, 12.148], [2.202, 3.093, 12.042], [2.162, 4.684, 9.944], [8.618, 12.223, 14.229], [8.535, 1.522, 16.407], [2.179, 3.241, 16.621], [2.177, 4.649, 14.149], [8.616, 6.152, 9.832], [8.632, 7.66, 11.996], [2.172, 9.15, 11.983], [2.265, 10.6, 9.8], [8.613, 6.081, 14.106], [-0.03, 7.642, 16.236], [2.148, 9.128, 16.191], [2.163, 10.722, 14.099], [4.348, 12.192, 9.842], [4.334, 1.537, 11.966], [6.471, 3.094, 12.035], [6.486, 4.59, 9.839], [4.347, 12.228, 14.109], [4.43, 1.525, 16.263], [6.482, 3.2, 16.536], [6.471, 4.567, 14.225], [4.348, 6.149, 9.837], [4.335, 7.634, 12.03], [6.475, 9.154, 12.081], [6.393, 10.565, 9.866], [4.351, 6.116, 14.175], [4.357, 7.661, 16.327], [6.507, 9.265, 16.51], [6.481, 10.681, 14.235], [8.485, -0.115, 18.744], [8.563, 1.59, 20.669], [2.003, 3.062, 20.506], [2.132, 4.735, 18.599], [8.595, 0.205, 22.842], [8.565, 1.591, 25.015], [2.022, 3.085, 25.1], [2.136, 4.663, 22.789], [8.573, 6.057, 18.61], [8.485, 7.648, 20.611], [2.156, 8.9, 20.538], [2.122, 10.554, 18.326], [8.494, 6.263, 22.791], [8.591, 7.553, 25.002], [2.148, 8.882, 24.942], [2.064, 10.584, 22.751], [4.494, 11.962, 18.482], [4.347, 1.58, 20.54], [6.583, 3.225, 20.645], [6.495, 4.568, 18.458], [4.314, 12.155, 22.757], [4.357, 1.541, 25.011], [6.579, 3.22, 24.945], [6.532, 4.647, 22.797], [4.377, 6.014, 18.693], [4.48, 7.652, 20.668], [6.495, 9.028, 20.476], [6.531, 10.445, 18.545], [4.492, 6.195, 22.816], [4.369, 7.555, 25.003], [6.496, 9.04, 25.07], [6.533, 10.528, 22.685], [8.474, 0.04, 27.099], [8.563, 1.612, 29.146], [2.017, 3.076, 29.054], [2.119, 4.691, 27.092], [8.599, 0.185, 31.287], [8.602, 1.662, 33.379], [2.093, 3.036, 33.488], [2.143, 4.732, 31.295], [8.607, 6.119, 27.13], [8.492, 7.636, 29.217], [2.145, 8.9, 29.265], [2.115, 10.62, 27.1], [8.497, 6.307, 31.44], [8.608, 7.528, 33.706], [2.157, 8.876, 33.66], [2.074, 10.586, 31.474], [4.516, 12.002, 27.164], [4.348, 1.571, 29.276], [6.576, 3.243, 29.223], [6.507, 4.652, 27.083], [4.332, 12.145, 31.505], [4.356, 1.474, 33.786], [6.535, 3.15, 33.392], [6.52, 4.698, 31.359], [4.344, 6.071, 27.12], [4.472, 7.657, 29.18], [6.512, 9.026, 29.075], [6.559, 10.501, 27.182], [4.486, 6.251, 31.362], [4.347, 7.511, 33.615], [6.478, 8.941, 33.607], [6.536, 10.508, 31.274]]}, "run_times": ["r²SCAN+rVV10 relaxation of a strained layer in VASP, 2 runs (32 atoms): 1,073 to 1,764 s each on 16 vCPUs (AMD EPYC).", "r²SCAN and HSE06 levels of a strained layer in VASP, 2 runs (32 atoms): 2,675 to 2,812 s each on 16 vCPUs (AMD EPYC).", "r²SCAN levels of a strained layer, without and with spin–orbit coupling, in VASP, 2 runs (32 atoms): 828 to 893 s each on 16 vCPUs (AMD EPYC, Intel Xeon).", "r²SCAN relaxation of the superlattice in VASP (128 atoms): 4,950 s on 60 vCPUs (AMD EPYC)."]}